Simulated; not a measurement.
{"material": "amorphous Si₇₉Sr₁₄Ba₇ oxynitride with 15% N", "family": "silicate glasses and oxynitrides", "design": {"base": "Si", "second": "Sr", "second_percent": 14, "third": "Ba", "third_percent": 7, "fourth": null, "fourth_percent": 0, "nitrogen": 15}, "nominal_atomic_percent": {"Ba": 2.63, "N": 9.37, "O": 53.11, "Si": 29.64, "Sr": 5.25}, "method": "The learned potential PET-MAD-S 1.6 cooled 6 melts of about 102 atoms (starting temperature 4200 to 4400 K) at 92 to 96 K/ps, with its pressure corrected to DFT's, to 45% of their starting temperature, and then to 300 K in a few ps. r²SCAN+rVV10 then relaxed each glass's atoms and volume at 0 K. Springs kept the hot anions from pairing. So fast a quench leaves more disorder than a real glass has, and the composition may really crystallise or unmix. VASP then calculated the cells in r²SCAN+rVV10 at one k-point, without spin. A cell counts as relaxed if no force is over 0.15 eV/Å. A learned potential proposes how the ions follow a strain or a field, and directions in which it slides are pinned. That can leave one cell's modulus a fifth too high. The moduli are Voigt's averages, an upper bound. Neighbours are counted within 1.32 times the cation's usual distance to its three nearest anions, and their means are over the cations. The mean bond length averages each kind of bond's median. The formation energy is from the elements' crystals and molecules, whose runs had their own cutoff and k-meshes, with no correction. The electrons' responses are plain r²SCAN's. The spectrum is of independent electrons on a finer mesh, with the empty bands raised by HSE06's shift. Tauc's line is fitted where α is 30,000 to 200,000 per cm, and no gap is given where it ends well below the cells' lowest transitions. The index is at 633 nm, from ε∞ in a finite field, with that spectrum's dispersion.", "check_against_measurements": {"summary": "Against measurements on dense films and bulk glasses of oxides and oxynitrides, this method's mean error, and its root-mean-square error in a change, were: density 1% low and 5% (45 cases); Young's modulus 18% low and 21% (29 cases); index 1% high and 3% (34 cases); dielectric constant κ 3% low and 37% (76 cases); Tauc gap 13% low and 23% (31 cases, and 1 with no value). Over amorphous materials of all sorts, they were 1% high and 2% for 50 bond lengths, and 1% high and 13% for 53 coordination numbers. No formation energy or thermal conductivity was compared.", "properties": {"density": {"bar": "met", "least_change_taken_as_resolved": "12%"}, "Young's modulus": {"bar": "missed, with an error in a change of 21% (23% among films), against a bar of 11% and 64% for predicting no change", "least_change_taken_as_resolved": "26%"}, "refractive index": {"bar": "missed, with an error in a change of 4.1% among films, against a bar of 3.5% and 19% for predicting no change", "least_change_taken_as_resolved": "7%"}, "dielectric constant κ": {"bar": "missed, with an error in a change of 37% (45% among films), against a bar of 15% and 90% for predicting no change", "least_change_taken_as_resolved": "57%"}, "Tauc gap": {"bar": "missed, with an error in a change of 23%, against a bar of 9% and 39% for predicting no change", "least_change_taken_as_resolved": "26%"}, "mean bond length": {"bar": "missed, with an error in a change of 2.7% among films, against a bar of 2% and 22% for predicting no change", "least_change_taken_as_resolved": "4%"}, "mean coordination number": {"bar": "missed, with an error in a change of 13% (15% among films), against a bar of 10% and 69% for predicting no change", "least_change_taken_as_resolved": "17%"}}}, "density_g_per_cm3": {"mean": 3.048, "standard_error": 0.031, "cells": 6}, "youngs_modulus_gpa": {"mean": 82.229, "standard_error": 4.017, "cells": 6}, "refractive_index": {"mean": 1.623, "standard_error": 0.011, "cells": 4}, "static_dielectric_constant": {"mean": 6.868, "standard_error": 0.233, "cells": 4}, "tauc_gap_ev": {"mean": 5.67, "standard_error": 0.045, "cells": 4}, "mean_coordination": {"mean": 4.617, "standard_error": 0.041, "cells": 6}, "mean_bond_length_angstrom": {"mean": 1.981, "standard_error": 0.012, "cells": 6}, "formation_energy_ev_per_atom": {"mean": -2.747, "standard_error": 0.012, "cells": 6}, "reuss_lower_bound_on_youngs_modulus_gpa": 75.971, "neighbours": {"Ba": {"N": {"number": 0.625, "median_distance_angstrom": 2.86}, "O": {"number": 7.125, "median_distance_angstrom": 2.847}}, "N": {"Ba": {"number": 0.172, "median_distance_angstrom": 2.86}, "Si": {"number": 2.448, "median_distance_angstrom": 1.704}, "Sr": {"number": 0.534, "median_distance_angstrom": 2.656}}, "O": {"Ba": {"number": 0.351, "median_distance_angstrom": 2.847}, "Si": {"number": 1.806, "median_distance_angstrom": 1.633}, "Sr": {"number": 0.548, "median_distance_angstrom": 2.631}}, "Si": {"N": {"number": 0.78, "median_distance_angstrom": 1.704}, "O": {"number": 3.225, "median_distance_angstrom": 1.633}}, "Sr": {"N": {"number": 0.969, "median_distance_angstrom": 2.656}, "O": {"number": 5.562, "median_distance_angstrom": 2.631}}}, "spectrum": {"note": "Near and below the gap it includes the defect states that so fast a quench leaves.", "photon_energy_ev": [4.7, 5.2, 5.7, 6.2, 6.7, 7.2, 7.7, 8.2, 8.7], "epsilon_2": [0.007, 0.022, 0.052, 0.116, 0.248, 0.415, 0.714, 1.094, 1.443]}, "notes_on_the_results": {"remarks": ["HSE06's highest filled and lowest empty levels at Γ, which may be a defect's, lie 4.59, 4.85, 4.34, 4.01 eV apart in the cells. It puts the six levels on each side of the gap 0.97 eV further apart, on average, than r²SCAN does.", "Tauc's line is fitted to the cells' mean r²SCAN spectrum of independent electrons, raised by that much, where α is 30,000 to 200,000 cm⁻¹. α first reaches 10,000 cm⁻¹ at 5.85 eV and 100,000 cm⁻¹ at 7.40 eV.", "The cells' own indices are 1.651, 1.607, 1.606, 1.628, and those cells' mean density is 3.040 g/cm³."]}, "run_times": ["melt and quench on the learned potential PET-MAD-S 1.6 (with VASP's single points, to correct its pressure), 6 runs (96 to 104 atoms): 5,209 to 8,761 s each on 4 vCPUs (AMD EPYC, Intel Xeon).", "r²SCAN+rVV10 relaxation in VASP, 6 runs (96 to 104 atoms): 318 to 802 s each on 16 vCPUs (AMD EPYC, Intel Xeon).", "r²SCAN response to a field in VASP, 4 runs (96 to 104 atoms): 1,364 to 3,123 s each on 16 vCPUs (AMD EPYC, Intel Xeon).", "r²SCAN+rVV10 force constants in VASP, 4 runs (96 to 104 atoms): 475 to 1,116 s each on 16 vCPUs (AMD EPYC, Intel Xeon).", "r²SCAN+rVV10 elastic constants in VASP, 6 runs (96 to 104 atoms): 668 to 1,673 s each on 16 vCPUs (AMD EPYC, Intel Xeon).", "HSE06 levels in VASP, 4 runs (96 to 104 atoms): 243 to 401 s each on 16 vCPUs (AMD EPYC, Intel Xeon).", "r²SCAN optical spectrum in VASP, 4 runs (96 to 104 atoms): 637 to 969 s each on 16 vCPUs (AMD EPYC, Intel Xeon)."]}